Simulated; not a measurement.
{"material": "amorphous Fe₈₂B₁₂Co₆", "nominal_atomic_percent": {"B": 12.0, "Co": 6.0, "Fe": 82.0}, "how_its_cells_were_made": "The learned potential PET-OMat-S 1.0 cooled 4 melts of about 100 atoms (starting temperature 2600 to 2700 K) at 71 to 74 K/ps, with its pressure corrected to DFT's, to 45% of their starting temperature, and then to 300 K in a few ps. VASP, in r²SCAN at one k-point, with collinear spin from a ferromagnetic start, then relaxed each glass's atoms and volume at 0 K. So fast a quench leaves more disorder than a real glass has, and the composition may really crystallise or unmix.", "cell": "Number 4 of 4. One cell's values scatter about the glass's.", "atoms_in_the_cell": {"B": 12, "Co": 6, "Fe": 82}, "structure": {"method": "A learned potential's quench, relaxed in r²SCAN by VASP.", "cubic_cell_side_angstrom": 10.356, "positions_angstrom": {"B": [[4.54, 3.64, 0.15], [2.11, 0.89, 6.49], [7.48, 2.07, 1.34], [3.56, 1.86, 2.71], [1.65, 6.3, 5.91], [1.12, 4.69, 6.04], [3.66, 3.25, 7.67], [8.52, 2.17, 6.64], [9.41, 8.66, 7.85], [3.48, 0.79, 10.01], [0.11, 1.5, 4.14], [7.19, 9.8, 6.18]], "Co": [[0.95, 3.8, 7.97], [0.97, 9.56, 1.56], [6.68, 7.81, 0.71], [7.43, 9.13, 9.42], [8.9, 4.62, 8.9], [6.03, 0.17, 7.94]], "Fe": [[0.76, 6.06, 7.82], [0.25, 1.79, 6.3], [7.95, 5.8, 0.89], [5.18, 3.7, 6.4], [3.46, 4.91, 4.95], [7.16, 3.01, 7.91], [7.18, 5.16, 6.67], [1.13, 1.47, 2.32], [0.41, 3.79, 2.1], [4.59, 0.28, 4.05], [8.96, 6.67, 7.13], [6.41, 1.29, 5.86], [8.84, 3.63, 0.74], [7.58, 10.23, 1.38], [9.39, 4.07, 6.58], [5.05, 4.67, 8.57], [9.54, 9.93, 9.65], [2.86, 7.84, 7.57], [0.65, 10.09, 4.99], [7.19, 7.09, 5.17], [0.77, 3.1, 10.23], [2.46, 3.56, 3.29], [0.75, 8.08, 6.42], [9.99, 6.06, 2.24], [8.26, 7.73, 3.11], [7.46, 3.24, 5.01], [1.34, 0.63, 10.11], [4.17, 7.71, 1.13], [5.55, 9.34, 2.23], [6.76, 1.35, 3.29], [2.43, 5.02, 1.21], [2.45, 3.05, 6.01], [7.17, 8.14, 7.38], [3.03, 5.27, 7.25], [9.53, 1.33, 0.85], [0.82, 8.12, 9.32], [5.28, 9.97, 10.22], [3.82, 6.2, 2.9], [4.82, 2.09, 9.02], [2.24, 1.87, 8.34], [5.31, 1.72, 1.23], [0.79, 10.1, 7.69], [9.02, 8.81, 5.59], [2.88, 6.53, 9.59], [4.57, 3.98, 2.23], [2.87, 8.72, 3.24], [2.34, 1.36, 4.4], [6.6, 3.65, 10.31], [6.9, 6.13, 8.94], [3.2, 7.27, 5.19], [6.85, 3.75, 2.46], [6.25, 6.42, 2.55], [3.53, 10.18, 8.1], [5.14, 7.89, 4.12], [0.34, 5.64, 10.26], [2.85, 4.11, 9.39], [1.56, 5.9, 3.66], [2.89, 9.54, 5.66], [0.16, 3.57, 4.49], [1.66, 7.34, 1.39], [9.62, 2.05, 8.63], [8.38, 5.04, 3.71], [9.4, 10.12, 3.05], [4.79, 2.69, 4.25], [9.99, 6.19, 5.1], [7.37, 1.32, 9.73], [8.65, 0.91, 5.05], [2.88, 9.02, 10.01], [5.21, 5.66, 0.43], [8.91, 2.39, 2.97], [5.14, 9.1, 6.25], [2.93, 2.47, 0.77], [0.39, 8.1, 3.57], [5.04, 7.91, 8.84], [6.97, 9.52, 4.2], [3.29, 0.09, 1.66], [5.81, 5.11, 4.46], [5.12, 6.51, 6.68], [4.14, 1.39, 6.41], [8.46, 0.27, 7.51], [8.95, 7.22, 9.4], [9.4, 8.27, 1.13]]}}, "density": {"method": "The volume that VASP's r²SCAN gave after the learned potential's quench.", "known_error": "Against 31 measured amorphous metals it was 3% high on average, and its root-mean-square error in a change was 9%.", "g_per_cm3": 7.57}}